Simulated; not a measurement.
{"formula": "SrAlSi", "space_group": "P-6m2", "property": "phonon spectrum", "method": {"name": "harmonic phonons by finite displacements in r²SCAN", "program": "The DFT code for the forces and phonopy 4.13 for the interpolation, with our own scripts for the force constants and sums", "known_error": "In our tests on crystals that r²SCAN makes metals without moments, the entropy at 298 K was typically 2% from the measured one and at worst 13% too low (13 crystals), the highest optical frequency at Γ, without any longitudinal shift, typically 4% and at worst 14% (14), and the zone's boundary wasn't tested."}, "notes": ["The force constants are from frozen waves at 12 distinct wavevectors, on a superlattice that is at least 17 Å across.", "The electrons are smeared by 0.15 eV, which weakens any anomaly that comes from the Fermi surface.", "The sums over the modes are given whether or not the crystal survives to each temperature, and leave out anharmonicity, thermal expansion and the electrons' part.", "The k-points can move a metal's low modes far: in our tests a denser mesh raised one by half in one metal, and made a large imaginary one real in another.", "An instability that the Fermi surface causes between the calculated wavevectors could be missed, as could a weak one to a uniform strain.", "The Debye temperature is that of a Debye spectrum with the same mean frequency, and can lie far from the usual one, which rests on the sound waves.", "The dispersion's lines are in the reciprocal axes of the conventional cell, and run from Γ up to the wave that doubles the primitive cell. A point with * is interpolated, which is least sure for the lowest branches, and can make a real mode imaginary."], "structure": {"cell": {"a": 4.257, "c": 4.763}, "sites": [["Sr", "1a", 0, 0, 0], ["Al", "1d", "1/3", "2/3", 0.5], ["Si", "1f", "2/3", "1/3", 0.5]], "relaxed_in": "r²SCAN", "starting_structure": "a calculated one from the Materials Project"}, "values": {"has_imaginary_modes": false, "highest_frequency_cm-1": 435, "optical_frequencies_at_gamma_cm-1": [120, 157, 157, 180, 434, 434], "frequencies_at_zone_boundary_cm-1": {"L": [79, 109, 116, 128, 157, 159, 319, 352, 406], "A": [91, 103, 103, 121, 121, 125, 157, 435, 435], "M": [98, 104, 116, 144, 152, 158, 321, 349, 411]}, "dispersion_cm-1": {"(ζ, 0, 0)": {"ζ = 0": [0, 0, 0, 120, 157, 157, 180, 434, 434], "ζ = 1/8*": [40, 42, 68, 119, 159, 168, 178, 427, 430], "ζ = 1/4": [75, 75, 105, 118, 161, 173, 214, 408, 420], "ζ = 3/8*": [94, 97, 114, 127, 160, 165, 278, 378, 413], "ζ = 1/2": [98, 104, 116, 144, 152, 158, 321, 349, 411]}, "(ζ, ζ, 0)": {"ζ = 0": [0, 0, 0, 120, 157, 157, 180, 434, 434], "ζ = 1/6*": [84, 86, 109, 119, 172, 172, 224, 397, 418], "ζ = 1/4": [103, 109, 113, 130, 160, 190, 278, 355, 410], "ζ = 1/3*": [106, 110, 122, 143, 144, 202, 301, 324, 408], "ζ = 1/2": [98, 104, 116, 144, 152, 158, 321, 349, 411]}, "(0, 0, ζ)": {"ζ = 0": [0, 0, 0, 120, 157, 157, 180, 434, 434], "ζ = 1/8*": [31, 31, 41, 114, 154, 154, 178, 434, 434], "ζ = 1/4": [60, 60, 76, 103, 146, 146, 172, 433, 433], "ζ = 3/8*": [87, 87, 90, 112, 133, 133, 163, 435, 435], "ζ = 1/2": [91, 103, 103, 121, 121, 125, 157, 435, 435]}}, "density_of_states": {"bin_width_cm-1": 25, "percent_of_modes": [0, 1, 3, 13, 24, 6, 17, 5, 1, 1, 2, 3, 2, 2, 3, 3, 12, 2]}, "mean_frequency_cm-1": 199, "mean_frequency_by_element_cm-1": {"Sr": 110, "Al": 242, "Si": 244}, "debye_temperature_of_the_mean_frequency_K": 381, "widest_gap_cm-1": 0, "zero_point_energy_meV_per_atom": 37.0, "vibrational_free_energy_meV_per_atom": {"50 K": 37, "100 K": 33, "200 K": 15, "298 K": -12, "600 K": -139, "1000 K": -366}, "vibrational_entropy_J_per_K_mol_atoms": {"50 K": 3.0, "100 K": 10.5, "200 K": 22.7, "298 K": 31.4, "600 K": 47.9, "1000 K": 60.5}, "isochoric_heat_capacity_J_per_K_mol_atoms": {"50 K": 7.0, "100 K": 14.4, "200 K": 20.5, "298 K": 22.7, "600 K": 24.3, "1000 K": 24.7}, "isochoric_specific_heat_at_298_K_J_per_g_K": 0.477, "mean_on_site_force_constant_N_per_m": {"Sr": 67, "Al": 119, "Si": 121}, "rms_displacement_along_one_axis_at_298_K_Å": {"Sr": 0.093, "Al": 0.115, "Si": 0.1}, "rms_displacement_along_one_axis_at_0_K_Å": {"Sr": 0.043, "Al": 0.06, "Si": 0.057}, "rms_displacement_by_axis_at_298_K_Å": {"Sr": {"c": 0.091, "perpendicular to c": 0.094}, "Al": {"c": 0.163, "perpendicular to c": 0.08}, "Si": {"c": 0.132, "perpendicular to c": 0.079}}}, "ground_state": {"method": "r²SCAN", "program": "dft", "energy_above_hull_meV_per_atom": 0, "magnetic_order": "none"}, "notes_on_the_results": {"notes": ["The zone's boundary is listed only where a wave doubles the cell. The softest mode there has 57% of its kinetic energy on Al and 42% on Sr. Al moves furthest.", "The spectrum has no gap wider than 6 cm⁻¹."]}, "run_times": {"this_property": ["r²SCAN single point (3 atoms, 2,304 k-points): 14 s on 4 vCPUs (AMD EPYC).", "r²SCAN single point, 42 runs: from 14 s (3 atoms, 2,304 k-points) to 54 s (12 atoms, 576 k-points) on 16 vCPUs (AMD EPYC), summing to 23 min.", "phonopy, phonon spectrum and thermal properties from given force constants (3 atoms): 2 s on 4 vCPUs (AMD EPYC).", "phonopy, phonon density of states from given force constants (3 atoms): 2 s on 4 vCPUs (AMD EPYC).", "phonopy, phonon dispersion from given force constants (3 atoms): 1 s on 4 vCPUs (AMD EPYC).", "Together these used 6.3 vCPU-hours."]}}